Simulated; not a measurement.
{"formula": "CsRb2SiF7", "space_group": "P4/mbm", "property": "surface energy and band edges", "of": {"face": "(2 1 0)", "terminations": ["Rb, with CsF (out of CsSiF) at 0.29 Å, F at 0.48 Å, 2 F at 1.71 Å, Si (out of CsSiF) at 2.09 Å and 2 F at 2.46 Å beneath it as cut", "CsF (out of CsSiF), with 2 F at 0.66 Å, Rb at 1.10 Å, F at 1.26 Å, Rb at 1.51 Å, Si (out of CsSiF) at 1.80 Å, F at 1.99 Å and F at 2.33 Å beneath it as cut"]}, "method": {"name": "r²SCAN on a slab, with HSE06 for the band edges that are marked so", "program": "dft", "known_error": "In our tests on ten faces, ionisation energies were on average 0.4 eV off in HSE06 and 0.8 in r²SCAN, and up to 1.1 and 1.7 too low (MgO), and seven faces' affinities 0.3 and 0.4 eV off on average, and up to 0.9 and 1.2; the surface energy is untested."}, "notes": ["The band edges are the crystal's own, and leave out the face's states in the gap, which either side may hold.", "The cut isn't flat, but goes round some atoms.", "The cut breaks 13.3 Rb–F (2.86 to 2.91 Å) and 5.7 Cs–F (3.06 Å) bonds per nm², for the two new faces together.", "The slab's two sides differ, so its energy and stress are their means, and any pair of numbers is in the order of the terminations.", "The slab is bare and stoichiometric. A learned potential (PET-OMat) chose its cut and starting positions, from which r²SCAN relaxed it, with its middle held. A reconstruction may have been missed.", "The remaining notes are on the crystal's structure and ground state.", "The gap of a halide in r²SCAN is typically 25 to 35% too narrow, by our tests."], "caution": "Some of these results are doubtful; see the notes after them.", "values": {"mean_surface_energy_J_per_m2": 0.26, "ionisation_energy_eV": [5.89, 5.77], "electron_affinity_eV": [-0.74, -0.86], "ionisation_energy_hse06_eV": [6.9, 6.78], "electron_affinity_hse06_eV": [-0.9, -1.02], "filled_surface_states_above_valence_top_eV": 0.27, "mean_tensile_surface_stress_averaged_over_directions_N_per_m": 0.2, "outer_atoms_move_out_from_slab_middle_A": [{"Rb": -0.18}, {"Cs": -0.03, "F": -0.29}]}, "structure": {"cell": {"a": 8.031, "c": 5.859}, "sites": [["Cs", "2a", 0, 0, 0], ["Rb", "4h", 0.1935, 0.6935, 0.5], ["Si", "2d", 0, 0.5, 0], ["F", "2b", 0, 0, 0.5], ["F", "4g", 0.1488, 0.6488, 0], ["F", "8k", 0.3948, 0.8948, 0.2068]], "relaxed_in": "r²SCAN", "starting_structure": "a measured one from the Crystallography Open Database", "slab": {"atoms": 110, "thickness_A": 18.0, "surface_cell": {"a": 5.86, "b": 17.96, "gamma": 90.0}}}, "ground_state": {"method": "r²SCAN", "program": "dft", "energy_above_hull_meV_per_atom": 0, "magnetic_order": "none"}, "notes_on_the_results": {"notes": ["The slab's lowest empty level lies 1.1 eV below the crystal's conduction band. It isn't counted as a state of the face, since it is bound by under 0.7 eV, if at all, and so probably spreads into the vacuum.", "The gap is wider than any in our tests, so the band edges may be off by more than in those."]}, "run_times": {"this_property": ["The learned potential PET-OMat, first guess at the structure, which DFT may not use (22 atoms): 9 s on 4 vCPUs (AMD EPYC).", "The learned potential PET-OMat, screening and relaxations of candidate slabs, 3 runs (at most 128 atoms): from 2.1 min (1 face) to 7.8 min (13 faces) on 16 vCPUs, summing to 12 min.", "r²SCAN relaxation in a fixed cell, 6 runs (cell with vacuum): from 23 s (44 atoms, 6 k-points, 6 steps) to 2.1 min (110 atoms, 3 k-points, 7 steps) on 16 vCPUs (AMD EPYC), summing to 4.9 min.", "r²SCAN single point, 8 runs (cell with vacuum): from 19 s (44 atoms, 12 k-points) to 1.7 min (110 atoms, 8 k-points) on 16 vCPUs (AMD EPYC), summing to 6.5 min.", "r²SCAN single point, 5 runs: from 11 s (22 atoms, 36 k-points) to 33 s (44 atoms, 6 k-points, cell with vacuum) on 4 vCPUs (AMD EPYC), summing to 1.7 min.", "r²SCAN single point with band energies, 3 runs (cell with vacuum): from 74 s (66 atoms, 12 k-points, bands at 22 k-points) to 4.0 min (110 atoms, 8 k-points, bands at 18 k-points) on 16 vCPUs (AMD EPYC), summing to 6.6 min.", "r²SCAN single point with band energies, 2 runs (22 atoms, bands at 1 k-point): 8 s (16 k-points) and 9 s (36 k-points) on 4 vCPUs (AMD EPYC).", "HSE06 single point (22 atoms, 16 k-points): 14 s on 16 vCPUs (AMD EPYC).", "HSE06 single point, 3 runs (cell with vacuum): from 65 s (44 atoms, 6 k-points) to 2.0 min (66 atoms, 3 k-points) on 16 vCPUs (AMD EPYC), summing to 4.6 min.", "Together these used 9.5 vCPU-hours.", "These runs were for 3 cuts of its faces together."]}}